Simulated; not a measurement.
{"formula": "Cs2RbV3F12", "space_group": "P-1", "property": "phonon spectrum", "method": {"name": "harmonic phonons by finite displacements in r²SCAN+U", "program": "The DFT code for the forces and phonopy 4.13 for the interpolation, with our own scripts for the force constants and sums", "known_error": "In our tests of r²SCAN on magnetic insulators, mostly with a U, the highest optical frequency at Γ, without any longitudinal shift, was typically 1% from the measured one and at worst 35% (17 crystals), and the entropy, which lacks the spins' part, up to 22% too low (4)."}, "notes": ["The force constants are from frozen waves at 8 distinct wavevectors, on a superlattice that is at least 14 Å across.", "The LO–TO splitting is from Born charges and ε∞ found by perturbation theory with PBEsol+U, on the crystal as relaxed in PBEsol+U, with a U of 2.4 eV on V, so the longitudinal modes and the highest frequency are less sure than the rest.", "The optical frequencies at Γ are without the shift of the longitudinal modes.", "The sums over the modes are given whether or not the crystal survives to each temperature, and leave out anharmonicity, thermal expansion and the spins' part.", "An instability between the calculated wavevectors could be missed, as could a weak one to a uniform strain.", "The Debye temperature is that of a Debye spectrum with the same mean frequency, and can lie far from the usual one, which rests on the sound waves.", "The dispersion's lines are in the reciprocal axes of the conventional cell, and run from Γ up to the wave that doubles the primitive cell. A point with * is interpolated, which is least sure for the lowest branches, and can make a real mode imaginary. At ζ = 0 the longitudinal modes have their shift for that direction.", "Wavevectors q are in the reciprocal axes of the conventional cell.", "The remaining notes are on the crystal's structure and ground state.", "The crystal's structure is within 0.1 Å of space group C2/m.", "In our tests on five chlorides and bromides, the gap in r²SCAN with a U was up to 1.5 eV too narrow. We have tested no fluoride, whose gap may be several eV too narrow.", "r²SCAN+U can choose the wrong magnetic order, or give one to a crystal that really has none.", "With a U, an order of the d orbitals can distort a crystal far more than it really does."], "caution": "Some of these results are doubtful; see the notes after them.", "structure": {"cell": {"a": 7.452, "b": 7.494, "c": 7.495, "alpha": 60.28, "beta": 62.68, "gamma": 62.72}, "sites": [["Cs", "2i", 0.1518, 0.6327, 0.6281], ["Rb", "1a", 0, 0, 0], ["V", "1d", 0.5, 0, 0], ["V", "1e", 0.5, 0.5, 0], ["V", "1f", 0.5, 0, 0.5], ["F", "2i", 0.2077, 0.0528, 0.5698], ["F", "2i", 0.208, 0.5693, 0.0521], ["F", "2i", 0.2128, 0.1164, 0.1272], ["F", "2i", 0.4375, 0.1024, 0.7328], ["F", "2i", 0.4401, 0.7218, 0.1016], ["F", "2i", 0.4749, 0.2974, 0.3074]], "relaxed_in": "r²SCAN+U (U = 1 eV on V)", "starting_structure": "a calculated one from the Alexandria database"}, "values": {"has_imaginary_modes": false, "highest_frequency_cm-1": 666, "optical_frequencies_at_gamma_cm-1": [42, 46, 48, 61, 62, 67, 69, 74, 76, 89, 98, 106, 129, 136, 141, 147, 165, 169, 170, 175, 188, 193, 197, 201, 202, 223, 231, 240, 248, 255, 263, 266, 277, 280, 294, 298, 399, 426, 439, 462, 465, 472, 480, 483, 504, 535, 552, 557, 575, 580, 584], "highest_longitudinal_frequency_at_gamma_cm-1": 666, "frequencies_at_zone_boundary_cm-1": {"q = (1/2, 1/2, 0)": [24, 39, 45, 46, 50, 57, 57, 63, 72, 76, 80, 91, 98, 99, 108, 114, 128, 139, 153, 157, 163, 175, 178, 186, 188, 196, 199, 210, 225, 242, 249, 262, 263, 266, 280, 292, 292, 300, 317, 357, 376, 430, 465, 467, 473, 481, 496, 499, 554, 572, 576, 587, 596, 617], "q = (1/2, 0, 1/2)": [24, 37, 46, 46, 50, 56, 57, 64, 72, 76, 80, 90, 99, 99, 113, 114, 123, 141, 149, 155, 168, 173, 181, 185, 194, 194, 204, 206, 238, 241, 241, 250, 263, 277, 280, 284, 293, 298, 326, 352, 375, 434, 461, 471, 476, 484, 492, 498, 556, 572, 576, 588, 594, 616], "q = (0, 1/2, 1/2)": [29, 30, 42, 48, 54, 60, 61, 64, 66, 76, 77, 80, 83, 92, 117, 124, 136, 136, 161, 165, 166, 175, 178, 180, 191, 197, 202, 203, 233, 239, 243, 256, 262, 269, 270, 285, 291, 320, 324, 353, 362, 444, 465, 469, 472, 490, 495, 505, 550, 566, 575, 587, 599, 601], "q = (1/2, 0, 0)": [31, 38, 44, 46, 50, 53, 54, 60, 62, 68, 84, 86, 89, 100, 101, 134, 136, 136, 150, 158, 163, 171, 176, 192, 193, 197, 202, 207, 223, 230, 240, 249, 256, 264, 268, 271, 278, 294, 299, 403, 426, 439, 462, 472, 473, 480, 483, 504, 540, 552, 557, 575, 580, 661], "q = (0, 1/2, 0)": [32, 38, 41, 48, 49, 57, 60, 65, 66, 73, 82, 87, 96, 99, 111, 119, 120, 145, 150, 157, 168, 178, 180, 185, 193, 193, 200, 205, 225, 243, 248, 260, 264, 268, 278, 292, 295, 305, 318, 355, 375, 429, 465, 467, 480, 482, 501, 504, 555, 562, 579, 585, 587, 609], "q = (0, 0, 1/2)": [33, 38, 41, 47, 50, 58, 61, 65, 66, 72, 81, 86, 95, 103, 111, 117, 118, 146, 146, 162, 166, 175, 175, 185, 193, 195, 204, 205, 237, 240, 243, 247, 269, 274, 281, 283, 294, 301, 324, 351, 376, 433, 463, 472, 478, 486, 494, 505, 556, 562, 578, 586, 588, 607], "q = (1/2, 1/2, 1/2)": [34, 35, 36, 42, 54, 59, 62, 65, 70, 74, 81, 84, 90, 96, 106, 118, 130, 139, 164, 166, 169, 173, 177, 178, 188, 195, 199, 209, 230, 238, 243, 255, 265, 266, 276, 286, 293, 322, 326, 351, 363, 439, 464, 470, 470, 492, 498, 504, 555, 569, 581, 586, 589, 604]}, "dispersion_cm-1": {"(ζ, 0, 0)": {"ζ = 0": [0, 0, 0, 42, 46, 48, 62, 64, 69, 69, 74, 76, 90, 106, 121, 129, 136, 143, 147, 165, 169, 170, 175, 188, 194, 197, 201, 204, 223, 231, 240, 248, 255, 263, 266, 277, 280, 294, 298, 400, 426, 439, 462, 465, 472, 480, 483, 503, 535, 552, 571, 575, 579, 666], "ζ = 1/4*": [20, 25, 42, 42, 48, 49, 58, 64, 64, 65, 72, 83, 94, 103, 110, 133, 135, 141, 149, 162, 165, 171, 175, 190, 194, 197, 201, 206, 223, 231, 240, 248, 256, 264, 267, 275, 279, 294, 298, 401, 426, 439, 462, 468, 473, 480, 483, 503, 538, 552, 565, 575, 580, 663], "ζ = 1/2": [31, 38, 44, 46, 50, 53, 54, 60, 62, 68, 84, 86, 89, 100, 101, 134, 136, 136, 150, 158, 163, 171, 176, 192, 193, 197, 202, 207, 223, 230, 240, 249, 256, 264, 268, 271, 278, 294, 299, 403, 426, 439, 462, 472, 473, 480, 483, 504, 540, 552, 557, 575, 580, 661]}, "(0, ζ, 0)": {"ζ = 0": [0, 0, 0, 46, 48, 50, 61, 62, 69, 69, 76, 77, 89, 100, 106, 129, 136, 141, 147, 168, 169, 170, 175, 188, 197, 201, 201, 203, 223, 231, 241, 254, 263, 263, 267, 277, 280, 294, 298, 399, 432, 439, 462, 465, 472, 481, 495, 535, 545, 553, 565, 575, 579, 605], "ζ = 1/4*": [24, 28, 38, 46, 49, 58, 62, 62, 67, 69, 81, 88, 93, 95, 102, 121, 129, 147, 153, 157, 167, 172, 179, 184, 191, 196, 200, 208, 226, 241, 247, 259, 264, 270, 275, 278, 288, 293, 300, 378, 413, 430, 464, 466, 477, 481, 496, 518, 554, 558, 570, 582, 584, 606], "ζ = 1/2": [32, 38, 41, 48, 49, 57, 60, 65, 66, 73, 82, 87, 96, 99, 111, 119, 120, 145, 150, 157, 168, 178, 180, 185, 193, 193, 200, 205, 225, 243, 248, 260, 264, 268, 278, 292, 295, 305, 318, 355, 375, 429, 465, 467, 480, 482, 501, 504, 555, 562, 579, 585, 587, 609]}, "(0, 0, ζ)": {"ζ = 0": [0, 0, 0, 46, 48, 52, 61, 62, 69, 70, 76, 77, 89, 99, 106, 129, 136, 142, 147, 168, 170, 171, 181, 188, 194, 197, 201, 202, 224, 231, 242, 250, 263, 266, 267, 277, 280, 294, 298, 399, 426, 447, 462, 465, 472, 483, 494, 535, 544, 553, 564, 575, 579, 604], "ζ = 1/4*": [25, 29, 39, 46, 48, 58, 62, 62, 67, 70, 81, 89, 92, 97, 101, 121, 127, 144, 155, 158, 167, 171, 177, 188, 192, 194, 200, 208, 229, 242, 247, 254, 262, 272, 276, 278, 284, 294, 301, 378, 410, 435, 463, 468, 476, 484, 494, 516, 554, 559, 570, 580, 586, 605], "ζ = 1/2": [33, 38, 41, 47, 50, 58, 61, 65, 66, 72, 81, 86, 95, 103, 111, 117, 118, 146, 146, 162, 166, 175, 175, 185, 193, 195, 204, 205, 237, 240, 243, 247, 269, 274, 281, 283, 294, 301, 324, 351, 376, 433, 463, 472, 478, 486, 494, 505, 556, 562, 578, 586, 588, 607]}}, "density_of_states": {"bin_width_cm-1": 40, "percent_of_modes": [4, 16, 9, 7, 14, 5, 11, 6, 1, 2, 2, 6, 6, 3, 7, 2, 0]}, "mean_frequency_cm-1": 254, "mean_frequency_by_element_cm-1": {"Cs": 53, "Rb": 93, "V": 322, "F": 284}, "debye_temperature_of_the_mean_frequency_K": 487, "widest_gap_cm-1": 23, "branch_groups": [{"branches": 28, "range_cm-1": [0, 212], "kinetic_energy_percent": {"F": 57, "Cs": 21, "V": 11, "Rb": 11}}, {"branches": 11, "range_cm-1": [223, 327], "kinetic_energy_percent": {"F": 85, "V": 15}}, {"branches": 3, "range_cm-1": [350, 447], "kinetic_energy_percent": {"V": 61, "F": 39}}, {"branches": 12, "range_cm-1": [461, 666], "kinetic_energy_percent": {"F": 80, "V": 20}}], "zero_point_energy_meV_per_atom": 47.2, "vibrational_free_energy_meV_per_atom": {"50 K": 46, "100 K": 42, "200 K": 26, "298 K": 0, "600 K": -119, "1000 K": -335}, "vibrational_entropy_J_per_K_mol_atoms": {"50 K": 4.4, "100 K": 10.7, "200 K": 21.3, "298 K": 29.3, "600 K": 45.3, "1000 K": 57.7}, "isochoric_heat_capacity_J_per_K_mol_atoms": {"50 K": 6.5, "100 K": 12.1, "200 K": 18.5, "298 K": 21.3, "600 K": 23.9, "1000 K": 24.5}, "isochoric_specific_heat_at_298_K_J_per_g_K": 0.523, "mean_on_site_force_constant_N_per_m": {"Cs": 27, "Rb": 52, "V": 405, "F": 121}, "rms_displacement_along_one_axis_at_298_K_Å": {"Cs": 0.164, "Rb": 0.131, "V": 0.096, "F": 0.15}, "rms_displacement_along_one_axis_at_0_K_Å": {"Cs": 0.052, "Rb": 0.05, "V": 0.042, "F": 0.07}, "rms_displacement_by_axis_at_298_K_Å": {"Cs": {"a": 0.15, "b": 0.163, "c": 0.163}, "Rb": {"a": 0.127, "b": 0.127, "c": 0.125}, "V": {"a": 0.103, "b": 0.087, "c": 0.087}, "F": {"a": 0.152, "b": 0.142, "c": 0.141}}}, "ground_state": {"method": "r²SCAN+U", "program": "dft", "energy_above_hull_meV_per_atom": 0, "magnetic_order": "ferromagnetic", "kind_of_order_is_decided_in_this_method": false}, "notes_on_the_results": {"notes": ["The zone's boundary is listed only where a wave doubles the cell. The softest mode there has 51% of its kinetic energy on F and 36% on Cs. F moves furthest.", "The forces are those of its calculated ferromagnetic order at 0 K.", "Its d or f orbitals are ordered, and how its modes split depends on which of their states the search found.", "The remaining notes are on the crystal's structure and ground state.", "The crystal's relaxation moved far from the starting structure.", "The crystal's relaxation began in space group R-3m with 18 atoms in the primitive cell, and didn't keep that symmetry.", "The magnetic order is undecided, since an order that lay near or below parallel spins in rougher runs has no final run on this structure."]}, "run_times": {"this_property": ["r²SCAN+U single point, 268 runs (spin-polarised): from 32 s (18 atoms, 96 k-points) to 7.9 min (36 atoms, 48 k-points) on 16 vCPUs (Intel Xeon), summing to 11 h.", "PBEsol+U single point, 4 runs (18 atoms, 3×3×3 k-mesh, spin-polarised): from 18 s (light settings) to 35 s on 4 vCPUs (Intel Xeon), summing to 1.8 min.", "PBEsol+U search for the lowest filling of the orbitals, 2 runs (18 atoms, 12 k-points, spin-polarised, light settings): 27 s to 2.7 min each on 4 vCPUs (Intel Xeon).", "PBEsol+U relaxation, 2 runs (18 atoms, spin-polarised): 29 s (3×3×3 k-mesh, 7 steps) and 64 s (5×5×5 k-mesh, 2 steps) on 16 vCPUs (Intel Xeon).", "PBEsol+U single point with band energies, 2 runs (18 atoms, 5×5×5 k-mesh, spin-polarised): 33 s (bands at 67 k-points) and 61 s (bands at 156 k-points) on 16 vCPUs (Intel Xeon).", "PBEsol+U DFPT permittivity and Born charges with their ground state (18 atoms, 48 k-points, further k-points of its own for the field's response, spin-polarised): 5.3 min on 16 vCPUs (Intel Xeon).", "phonopy, phonon spectrum and thermal properties from given force constants (18 atoms): 6 s on 4 vCPUs (AMD EPYC).", "phonopy, phonon density of states from given force constants (18 atoms): 3 s on 4 vCPUs (AMD EPYC).", "phonopy, phonon dispersion from given force constants (18 atoms): 1 s on 4 vCPUs (AMD EPYC).", "Together these used 183 vCPU-hours."]}}